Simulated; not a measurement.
{"formula": "ZnTiO3", "space_group": "R-3", "property": "band gap's change with temperature", "method": {"name": "the non-adiabatic theory of Allen, Heine and Cardona, with r²SCAN's electrons and harmonic phonons from displaced atoms in a supercell, and a learned potential's thermal expansion", "program": "VASP 6.6.1, with our DFT code for the Born charges, the electronic permittivity and the expansion's effect on the gap; UPET 0.3.1 for the learned potentials; phonopy 4.13.0 to test the phonons; and our own scripts for the force constants, the longest polar waves, Fröhlich's estimate and the expansion", "known_error": "In our tests on tetrahedral group IV, III–V and II–VI semiconductors, 12 slopes near 300 K were typically 12% off measurement, mostly too gentle, and 15 zero-point shifts 40% off (most against the values in Miglio et al., arXiv:2011.12765), mostly too large in size, but other crystals may err far more: in LiH the method missed nearly all of the gap's measured fall from 0 to 300 K."}, "notes": ["Each shift, and each change of the cell, is from the static crystal, whose atoms are at rest. A band edge's shift is positive upward in energy. The edges' wave vectors are the ground state's, and a real or warm crystal may order its valleys otherwise. Excitons, spin–orbit coupling and the phonons' anharmonicity are left out.", "The thermal expansion is by the quasi-harmonic approximation to first order, in the learned potential PET-OMAD, on a structure that the potential relaxed and DFT didn't. Its strains are put on the cell that is given, and DFT gives their effect on the gap.", "Such potentials' expansions are typically 10 to 20% off measurement, and sometimes far more, and they often err on which axis expands more.", "The phonons were calculated in one supercell, of 80 atoms and with one wave vector for its electrons, and interpolated to a mesh of 14×14×14, with a correction for longer polar waves.", "A broadening of the levels by 20 meV leaves the polar phonons' part of the slope unsure by about 20%, and usually too steep.", "Fröhlich's binding, αħω, is what the field of the polar phonons alone would give a carrier at its band edge, and is only for comparison. Its mass is the square of the mean of √m over directions and over the edge's bands, a polar phonon's energy from the edge.", "A band edge's k is in the reciprocal vectors of the cell that is given.", "The gap at 300 K is the ground state's gap plus the shift, so it has that gap's error.", "The remaining notes are on the crystal's structure and ground state.", "In a wide-gap oxide of Ti, V, Nb, Ta, Mo or W, the gap in r²SCAN is typically 0 to 15% below the measured edge of absorption, by our tests."], "caution": "Some of these results are doubtful; see the notes after them.", "structure": {"cell": {"a": 5.071, "c": 13.872}, "sites": [["Zn", "6c", 0, 0, 0.1393], ["Ti", "6c", 0, 0, 0.3541], ["O", "18f", 0.0164, 0.3702, 0.9209]], "relaxed_in": "r²SCAN", "starting_structure": "a calculated one from the Materials Project"}, "values": {"slope_at_300_K_meV_per_K": -0.61, "zero_point_shift_meV": -588, "shift_at_300_K_meV": -674, "change_from_0_to_300_K_meV": -86, "band_gap_at_300_K_in_r²SCAN_eV": 2.81, "by_vibrations_at_a_fixed_lattice": {"slope_at_300_K_meV_per_K": -0.59, "zero_point_shift_meV": -584, "shift_at_300_K_meV": -667}, "by_thermal_expansion": {"slope_at_300_K_meV_per_K": -0.02, "zero_point_shift_meV": -4, "shift_at_300_K_meV": -7}, "valence_edge_at_a_fixed_lattice": {"at": "a point near k = (0.52, −0.42, 0.21)", "slope_at_300_K_meV_per_K": 0.32, "zero_point_shift_meV": 258, "shift_at_300_K_meV": 301}, "conduction_edge_at_a_fixed_lattice": {"at": "a point near k = (0.09, 0.39, 0.33)", "slope_at_300_K_meV_per_K": -0.28, "zero_point_shift_meV": -326, "shift_at_300_K_meV": -365}, "frohlich_coupling": {"hole": 2.5, "electron": 4.0}, "frohlich_binding_meV": {"hole": 196, "electron": 307}, "frohlich_mass_m_e": {"hole": 1.6, "electron": 4.0}, "mean_electronic_permittivity": 5.3, "mean_static_permittivity": 23.5, "mean_polar_phonon_meV": 78, "mean_phonon_meV": 45, "rms_displacement_along_one_axis_pm": {"O": {"0 K": 5.4, "300 K": 7.5}, "Ti": {"0 K": 3.9, "300 K": 6.6}, "Zn": {"0 K": 4.2, "300 K": 7.9}}, "volume_change_in_a_learned_potential_percent": {"0 K": 0.86, "300 K": 1.44}, "axes_change_at_300_K_in_a_learned_potential_percent": {"a": 0.39, "c": 0.65}}, "measured": ["Measured: band gap 3.06 eV.", "Measured: band gap 3.1 eV.", "Measured: static permittivity 19 (ceramic, at 10 GHz).", "Measured: static permittivity 19 (ilmenite, ceramic, microwave, 10 GHz)."], "ground_state": {"method": "r²SCAN", "program": "our DFT code", "energy_above_hull_meV_per_atom": 9, "band_gap_eV": 3.48, "magnetic_order": "none"}, "notes_on_the_results": {"notes": ["A second learned potential, PET-MAD, gives its own expansion, likewise of a structure that it relaxed, which moves the gap by −4 meV at 0 K and −6 meV at 300 K, with a slope of −0.017 meV/K.", "Halving that mesh moves the shifts at 0 and 300 K by 2 and 3 meV, and the slope by 0.01 meV/K.", "The valence edge's shift was taken 0.08 Å⁻¹ from it, at the nearest point that the sums' meshes hold, which makes it less sure.", "The conduction edge's shift was taken 0.12 Å⁻¹ from it, at the nearest point that the sums' meshes hold, which makes it less sure.", "In VASP's runs for the vibrations, the gap between the wave vectors of the ground state's edges is 3.47 eV before any shift.", "The remaining notes are on the crystal's structure and ground state.", "Only estimates put some other structures of this formula higher, so one may still be lower. They rest partly on a stored DFT result in our DFT code's r²SCAN, and partly on structures that a learned potential relaxed, and DFT didn't."]}, "run_times": {"this_property": ["Our DFT code, r²SCAN single point, 8 runs (10 atoms): from 4 s (98 k-points) to 5 s (432 k-points) on 4 vCPUs (AMD EPYC), summing to 39 s.", "Our DFT code, r²SCAN DFPT permittivity and Born charges with their ground state (10 atoms, 98 k-points, 128-point k-mesh for the field's response in a reduced basis): 45 s on 16 vCPUs (AMD EPYC).", "The learned potential PET-OMAD, relaxation, and quasi-harmonic phonons in supercells (10-atom unit cell): 58 s on 4 vCPUs (AMD EPYC).", "Our DFT code, r²SCAN single point with band energies, 10 runs (10 atoms, 98 k-points): from 3 s (bands at 45 k-points) to 8 s (bands at 15 k-points) on 4 vCPUs, summing to 40 s.", "The learned potential PET-MAD, relaxation, and quasi-harmonic phonons in supercells (10-atom unit cell): 73 s on 4 vCPUs (AMD EPYC)."]}}